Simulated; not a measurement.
{"formula": "SrCeAs2", "space_group": "P6_3/mmc", "property": "refractive index and optical absorption", "method": {"name": "r²SCAN+rVV10 by independent particles, moved to HSE06's gap, without excitons, local fields, phonons or spin–orbit coupling", "program": "dft", "known_error": "In our tests on 54 crystals with direct gaps over 1.2 eV, it missed the refractive index measured below the gap by 3% on average, while Abbe numbers were about a quarter too high, and absorption near the edge was often only half the measured."}, "notes": ["r²SCAN+rVV10 misplaces the f levels of Ce, so the transitions from or to them are unreliable.", "The onsets share the error of HSE06's gap. In our three tests on gaps that end in an empty f level, HSE06 without spin–orbit coupling lay 0 to 1.1 eV above the measured optical gap.", "Coordinates of k are in the reciprocal axes of the conventional cell.", "The remaining notes are on the crystal's structure and ground state.", "r²SCAN leaves the 4f electron of trivalent Ce at the Fermi level, which can make an insulator a metal. A partly filled 4f shell has several states in r²SCAN, and a calculation can end in one that is up to 0.1 eV per atom above the lowest."], "caution": "Some of these results are doubtful; see the notes after them.", "values": {"refractive_index_at_long_wavelengths": 3.54, "electronic_permittivity": 12.6, "refractive_index_at_589_nm": 4.03, "refractive_index_at_589_nm_by_polarisation": {"across c": 4.26, "along c": 3.53}, "birefringence_at_long_wavelengths": 0.157, "birefringence_at_589_nm": 0.723, "abbe_number": null, "onset_of_direct_absorption_at_1_per_μm_eV": 1.4, "onset_above_band_gap_eV": 0.28, "onset_of_direct_absorption_at_10_per_μm_eV": 1.49, "direct_absorption_at_589_nm_per_μm": 55, "efficiency_of_an_ideal_solar_cell_0.5_μm_thick_by_direct_absorption_percent": 25.6}, "structure": {"cell": {"a": 4.291, "c": 14.221}, "sites": [["Sr", "2c", "1/3", "2/3", 0.25], ["Ce", "2a", 0, 0, 0], ["As", "4f", "1/3", "2/3", 0.6097]], "relaxed_in": "r²SCAN+rVV10", "starting_structure": "a calculated one, made by putting other elements into a structure from the Materials Project or the Crystallography Open Database and relaxing it with the learned potential PET-OMat"}, "ground_state": {"method": "r²SCAN+rVV10", "program": "dft", "energy_above_hull_meV_per_atom": 22, "magnetic_order": "none"}, "notes_on_the_results": {"notes": ["Every transition is moved up by 0.57 eV, which makes the least direct gap 1.27 eV, as in HSE06. The band gap in HSE06 is 1.12 eV, and without phonons nothing is absorbed between the two.", "The transition across r²SCAN+rVV10's least direct gap, at a point near k = (0.13, 0.13, 0), is forbidden or nearly so: its Kane energy 2|p|²/m is under 0.01 eV. The first transition at that point whose mean Kane energy is 1 eV or more lies 2.43 eV higher.", "The polarisations' onsets lie close together: their spread, from where one reaches 1 per μm to where all do, is 0.04 eV.", "Up to 8 eV, the mean ε₂, smoothed by 0.1 eV, has peaks of 19 at 2.1 eV, 10 at 3.5 eV and 8.9 at 6.5 eV.", "Light of 589 nm lies above the direct gap, so the index there is the real part of a complex one, which we haven't tested and which can change fast with the wavelength. The mean index doesn't rise from 656 nm to 486, where it is 4.59 and 2.62, so it has no Abbe number.", "Sunlight (AM1.5G) offers 43.8 mA/cm² above the band gap of 1.12 eV, of which a film 500 nm thick on a mirror, with no reflection at its front, absorbs 33.8 by direct transitions. With only the radiative loss of a perfect absorber with that gap, a film's efficiency would be 25.6%.", "Spin–orbit coupling, which is left out, narrows the band gap by 0.05 eV, and may move the onsets by as much.", "The remaining notes are on the crystal's structure and ground state.", "The crystal lies 22 meV per atom above another structure of this formula, one from Alexandria in space group R-3m.", "At its size, the gap in r²SCAN+rVV10 is typically 20 to 40% too narrow, by our tests, and can be under half the real one.", "Its Ce comes out tetravalent, with no moment, which is doubtful in a compound without N, O, F or Cl: in our tests Ce was trivalent in all 30 such compounds that had a gap and a measured structure, though most of their formulas ask for that. So the real crystal, if it exists, may have moments on Ce, and then a narrower gap or none, whatever the method's usual error."]}, "run_times": {"this_property": ["HSE06 single point with band energies (8 atoms, 98 k-points, bands at 5 k-points): 2.2 min on 16 vCPUs (Intel Xeon).", "r²SCAN+rVV10 single point with independent-particle optics (8 atoms, 192 k-points, 127 bands, k·p interpolation between the k-points): 73 s on 4 vCPUs (Intel Xeon).", "r²SCAN+rVV10 single point with independent-particle optics (8 atoms, 192 k-points, 1 k-point for the optics, 47 empty bands): 46 s on 4 vCPUs (Intel Xeon).", "Together these used 44 vCPU-minutes."]}}